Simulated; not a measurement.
{"formula": "SrPd3Sb", "space_group": "Imma", "property": "relaxed structure and formation energy", "method": {"name": "r²SCAN", "program": "dft", "known_error": "On compounds other than oxides and halides in our tests, it missed measured formation enthalpies by 0.06 eV per atom and volumes by 1.6% on average. Its competing phases and elements may have used any of our builds. Put on one zero, their energies agreed within 0.13 meV per atom in nine of ten, but about one magnetic run in fifty ended in another state."}, "notes": ["A learned potential took the relaxation's first steps, and DFT finished it. No distortion of lower symmetry was looked for, except any that an order of spins or orbitals brings, so the crystal may be unstable against one.", "The values with spin–orbit coupling rest on a further run, with no atom moved. All the others leave it out.", "The hull is built from a list of measured and predicted phases of these elements, in the same method. Most of those were relaxed by a learned potential and then loosely by DFT, which in a few left the potential's cell as it was.", "In our tests the cohesive energies of 22 transition metals missed by 0.4 eV per atom on average, and a compound carries its elements' errors in proportion.", "The states at the Fermi level are averaged over about 0.1 eV.", "A label such as Pd1 counts that element's sites, in the structure's order.", "The formation energy is relative to fcc Sr (ferromagnetic in r²SCAN, unlike the real metal; the moments lower that metal by about 8 meV per Sr atom), fcc Pd (ferromagnetic in r²SCAN, unlike the real metal; the moments lower that metal by about 10 meV per Pd atom) and rhombohedral Sb."], "structure": {"cell": {"a": 5.601, "b": 9.198, "c": 8.811}, "sites": [["Sr", "4e", 0, 0.25, 0.468], ["Pd", "4e", 0, 0.25, 0.8495], ["Pd", "8g", 0.25, 0.5082, 0.25], ["Sb", "4a", 0, 0, 0]], "relaxed_in": "r²SCAN", "before_relaxation": {"source": "a calculated one from the Alexandria database", "space_group": "Imma", "cell": {"a": 5.683, "b": 9.25, "c": 8.847}, "sites": [["Sr", "4e", 0, 0.25, 0.4717], ["Pd", "4e", 0, 0.25, 0.8489], ["Pd", "8g", 0.25, 0.5058, 0.25], ["Sb", "4a", 0, 0, 0]]}}, "values": {"formation_energy_eV_per_atom": -0.666, "energy_above_hull_meV_per_atom": 54, "cohesive_energy_eV_per_atom": 3.99, "band_gap_eV": 0.0, "states_at_fermi_level_per_eV_per_atom": 0.37, "unenhanced_sommerfeld_coefficient_mJ_per_K2_per_mol_of_atoms": 0.88, "density_g_per_cm3": 7.73, "volume_Å3_per_atom": 22.7, "magnetic_order": "none", "formation_energy_with_spin_orbit_eV_per_atom": -0.66, "band_gap_with_spin_orbit_eV": 0.0, "states_at_fermi_level_with_spin_orbit_per_eV_per_atom": 0.37, "dimensions_of_bonding": 3, "is_polar": false, "nearest_neighbours_Å": {"Pd–Sb": 2.61, "Sr–Pd": 3.23}, "neighbours": {"Sr": "11 Pd (2 at 3.23, 5 at 3.36 and 4 at 3.62 Å) and 4 Sb at 3.63 Å", "Pd1": "2 Sb at 2.65 Å, 6 Pd (4 at 2.77 and 2 at 3.30 Å) and 3 Sr (2 at 3.23 and 1 at 3.36 Å)", "Pd2": "2 Sb at 2.61 Å, 4 Pd (2 at 2.77 and 2 at 2.80 Å) and 4 Sr (2 at 3.36 and 2 at 3.62 Å)", "Sb": "6 Pd (4 at 2.61 and 2 at 2.65 Å) and 4 Sr at 3.63 Å"}, "lowest_mixture_of_other_formulas": [{"formula": "Sr2Pd9Sb3", "space_group": "Cmcm", "share_of_atoms": 0.56, "formation_energy_eV_per_atom": -0.657, "structure_is_by_analogy": true}, {"formula": "SrPd2Sb", "space_group": "Pna2_1", "share_of_atoms": 0.32, "formation_energy_eV_per_atom": -0.852, "structure_is_by_analogy": true}, {"formula": "SrPd2", "space_group": "Fd-3m", "share_of_atoms": 0.12, "formation_energy_eV_per_atom": -0.661, "structure_is_from": "the Materials Project"}], "energy_above_that_mixture_meV_per_atom": 54}, "notes_on_the_results": {"notes": ["Another structure of this formula, one built by analogy with a form of SrPd₃P, in space group I4_1md, lies 51 meV per atom below the crystal. That structure has a formation energy of −0.717 eV per atom and 21.8 Å³ per atom, and is listed with 40 atoms in its primitive cell. On its own mesh of k-points, that structure's gap is zero in r²SCAN.", "No lower state came from starting with parallel spins."]}, "run_times": {"relaxation_and_ground_state": ["The learned potential PET-MAD, first guess at the structure, which DFT may not use (10 atoms): 14 s on 4 vCPUs (AMD EPYC).", "r²SCAN single point, 5 runs (10 atoms): from 12 s (45 k-points, spin-polarised) to 26 s (160 k-points, spin-polarised, light settings) on 4 vCPUs (Intel Xeon), summing to 91 s.", "r²SCAN relaxation, 2 runs (10 atoms, 4 steps): 9 s (384 k-points) and 11 s (180 k-points) on 16 vCPUs.", "r²SCAN single point with band energies (10 atoms, 180 k-points, bands at 182 k-points): 32 s on 16 vCPUs (Intel Xeon).", "r²SCAN single point with density of states (10 atoms, 5×5×5 k-mesh, 10×10×10 k-mesh for the density of states): 16 s on 16 vCPUs (Intel Xeon).", "r²SCAN+SOC single point with density of states (10 atoms, 5×5×5 k-mesh, 10×10×10 k-mesh for the density of states): 25 s on 16 vCPUs (AMD EPYC).", "Together these used 32 vCPU-minutes."]}}